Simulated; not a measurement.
{"material": "amorphous In₂O₃", "defect": "interstitial H", "method": "These results are calculated by density functional theory, in the hybrid HSE06 unless a key names another functional. The film is modelled by 6 periodic cells, with no surface, which were chosen from 8 for a low energy and a wide gap. First the learned potential PET-MAD-S 1.6 quenched them from the melt at about 60 K/ps, with springs to keep hot anions from pairing. r²SCAN then aged each by keeping whichever of over 100 local disturbances lowered it, and r²SCAN+rVV10 relaxed it to zero stress. Plain r²SCAN then relaxed its atoms once more. Each site is a random hollow of a cell. The film only relaxes about the defect, and isn't melted or annealed with it, so an impurity that was there during growth may be bonded otherwise. The search can move the defect by a bond or more, and to another place at each charge. Our plane-wave PAW DFT code relaxed each charge at fixed volume and spin, first in r²SCAN (500 eV) from distorted starts and from the neighbouring charges' structures, and then in HSE06 (450 eV) from the best of those, at the k-point (¼, ¼, ¼), with Γ too for the band edges. Spin–orbit coupling and zero-point motion are left out. Charged cells have Kumagai and Oba's correction, and vertical levels that of Gake et al., both in our own code, with the film's dielectric constants from perturbation theory in r²SCAN, at Γ in one to three of its cells.", "known_error": "In our tests, mostly on vacancies, H and main-group guests in oxides and nitrides, a site's thermodynamic level in HSE06 moved by 0.05 eV in VASP at the same structures (root mean square), by 0.2 in a cell four times as large, and by 0.2 with 60% more starts, which moved a mean of six sites by 0.1. Most hardly moved, and a few by 1 eV or more. Those starts moved HSE06's vertical levels by 0.4 eV, and formation energies in both HSE06 and r²SCAN by 0.2, apart from two sites in Si₃N₄. Where we compared them, HSE06's gaps of such cells lay from about 1.5 eV under measured ones (SiO₂ and AlN) to about 1 over (Nb₂O₅), so whether a level near an edge is in a real film's gap isn't settled.", "check_against_measurements": "In HSE06, eleven vertical levels in amorphous oxides were 0.9 eV from measured absorption, photoemission and detrapping energies (root mean square), which misses our bar of 0.6, though an absorption also has the attraction that these leave out. The error in a change was 1.2 eV, against 2.1 for predicting none. HSE06's thermodynamic levels in two silicate glasses failed against redox potentials in melts: under 80% of pairs were in order, and changes were worse than predicting none. A melt compensates each charge and these cells don't, and the errors follow the defect's charge, by about 1 eV for each unit.", "definitions": "A level is the Fermi level at which two relaxed charges are equal in energy, whatever barrier lies between them. A vertical level keeps the atoms of its first charge, and has no attraction between electron and hole. Each method's edges are its own highest filled and lowest empty levels of the same cell with nothing added. They can be tail states, and they and the film's own traps can lie on the miscoordinated atoms that a fast quench leaves. U is the level at which a charge gains an electron less that at which it loses one. It is given only at sites where every carrier is on or beside the defect, so its mean needn't be the difference of the mean levels. A carrier counts as spread if under about half of it lies in a sphere of 15 atoms' volume. So small a cell can't hold a shallow, hydrogen-like state. A state with no unpaired electron is spin-restricted. Each method has its own state of each charge, which is the lowest that it found, except that one with a spread carrier has to be 0.7 eV lower to count, and one with a carrier trapped elsewhere 0.5 eV. Charges that weren't tried can be lower, as the film itself can trap further carriers. A bond is any contact within 0.45 Å of the covalent radii's sum that no third atom bridges at over 80°. Formation energies have the Fermi level at the method's own valence edge, and exchange atoms with H₂ molecules. They leave out what the glass itself gained, where undoing the defect shows a gain.", "charges_tried": ["+1", "0", "−1"], "sites": 6, "levels": [{"charges": "+1/0", "above_valence_edge_in_hse06_ev": null, "below_conduction_edge_in_hse06_ev": null, "above_valence_edge_by_site_in_hse06_ev": [null, null, null, null, null, null], "notes_on_hse06": ["At all 6 sites there is no value, as a carrier is spread over the cell at charge 0."]}, {"charges": "0/−1", "above_valence_edge_in_hse06_ev": null, "below_conduction_edge_in_hse06_ev": null, "above_valence_edge_by_site_in_hse06_ev": [null, null, null, null, null, null], "notes_on_hse06": ["At all 6 sites there is no value, as a carrier is spread over the cell at charge 0 and −1."]}], "states_in_hse06": [{"charge": "+1", "sites_by_where_its_carriers_lie": {"on or beside the defect": 6}, "sites_where_it_is_the_lowest_of_the_charges_tried_somewhere_in_the_gap": 6, "sites_by_unpaired_electrons": {"0": 6}, "bonds_of_the_added_H": {"O": {"mean_number": 1.0, "mean_length_angstrom": 0.98}}, "formation_energy_in_hse06_ev": {"mean": -3.41, "standard_deviation": 0.34, "sites": 6}, "formation_energy_in_r2scan_ev": {"mean": -2.55, "standard_deviation": 0.37, "sites": 6}}, {"charge": "0", "sites_by_where_its_carriers_lie": {"some spread over the cell": 6}, "sites_where_it_is_the_lowest_of_the_charges_tried_somewhere_in_the_gap": 0}, {"charge": "−1", "sites_by_where_its_carriers_lie": {"some spread over the cell": 6}, "sites_where_it_is_the_lowest_of_the_charges_tried_somewhere_in_the_gap": 0}], "film": {"cells": 6, "atoms_in_a_cell": {"In": 42, "O": 63}, "atoms_of_all_its_cells_by_number_of_bonds_in_r2scan": {"In": {"4": 3, "5": 90, "6": 153, "7": 6}, "O": {"3": 90, "4": 288}}, "density_in_r2scan_rvv10_g_per_cm3": 7.04, "static_dielectric_constant_in_r2scan": 15.31, "electronic_dielectric_constant_in_r2scan": 4.63, "gap_in_hse06_ev": 2.12, "gap_in_r2scan_ev": 1.12, "cells_found_to_trap_one_hole_stably_with_nothing_added_in_hse06": "6 of 6", "level_of_that_hole_above_valence_edge_in_hse06_ev": {"mean": 0.68, "standard_deviation": 0.09, "sites": 6}, "cells_found_to_trap_one_electron_stably_with_nothing_added_in_hse06": "0 of 6"}, "run_times": ["a batch of r²SCAN relaxations in our DFT code, 91 runs (105 to 106 atoms): 16 to 1,023 s each on 16 vCPUs (AMD EPYC, Intel Xeon).", "a batch of r²SCAN single points in our DFT code, 6 runs (105 atoms): 11 to 14 s each on 16 vCPUs (AMD EPYC).", "a batch of HSE06 relaxations in our DFT code, 31 runs (2 to 106 atoms): 13 to 811 s each on 16 vCPUs (AMD EPYC).", "a batch of HSE06 single points in our DFT code, 6 runs (105 atoms): 35 to 50 s each on 16 vCPUs (AMD EPYC)."]}